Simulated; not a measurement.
{"formula": "HgIn4As4Se", "space_group": "R3m", "property": "point defect", "of": {"defect": "Dy on Hg's site"}, "method": {"name": "r²SCAN+rVV10 supercell at one k-point, searched from several starting structures in PBEsol, corrected for its size, and set against HSE06's band edges, with the 4f electrons of Dy held in the core, as many as Dy³⁺ has", "program": "VASP 6.6.1, with our DFT code for the band edges and the permittivity, and pydefect 0.10.1 for the correction", "known_error": "This sort of defect wasn't checked systematically, but donors' levels deeper than 0.1 eV were 0.4 eV from measured ones on average, and anion vacancies' 0.6 eV; any level at which the 4f shell of Dy gains or loses an electron is missing, and so is any charge that needs one; formation energies were 0.5 eV off for Schottky and Frenkel pairs, nearly all in halides, and a like calculation of neutral oxygen vacancies was 0.8 eV off; those tests had no host whose gap r²SCAN closes."}, "notes": ["Charges from +1 to −1 were calculated, in a supercell of 70 atoms whose images lie 11.4 Å apart. There, at one mean-value k-point, away from Γ, VASP relaxed twelve defect structures with PBEsol, and then, with r²SCAN+rVV10, the best at each charge that the defect held. A relaxation stops, often at its first step in the second functional, once it is predicted to gain under 4 meV more in the first or 8 meV in the second, and that gain is counted. One that runs out of steps may have up to 50 meV left. The size correction (after Kumagai and Oba) uses a static permittivity of 14.5 to 15.3 by axis, from our DFT code's perturbation theory with r²SCAN. That functional gives this crystal next to no gap, so the permittivity is a rough one, from a coarse k-mesh that avoids the points of high symmetry.", "The 4f electrons of Dy are held in the core, so any band edge, level or trapping that they would bring is left out."], "caution": "Some of these results are doubtful; see the notes after them.", "structure": {"cell": {"a": 4.304, "c": 52.931}, "sites": [["Hg", "3a", 0, 0, 0], ["In", "3a", 0, 0, 0.1972], ["In", "3a", 0, 0, 0.3978], ["In", "3a", 0, 0, 0.5965], ["In", "3a", 0, 0, 0.7975], ["As", "3a", 0, 0, 0.0483], ["As", "3a", 0, 0, 0.2471], ["As", "3a", 0, 0, 0.4477], ["As", "3a", 0, 0, 0.8474], ["Se", "3a", 0, 0, 0.6458]], "relaxed_in": "r²SCAN+rVV10", "starting_structure": "a calculated one, made by putting other elements into a structure from the Materials Project or the Crystallography Open Database and relaxing it with the learned potential PET-OMat"}, "values": {"host_band_gap_eV": 0.3, "stable_charges": [1, 0], "transition_levels": [{"charges": "+1/0", "above_valence_band_eV": 0.3, "below_conduction_band_eV": 0.0, "kind": "shallow donor"}], "formation_energy_with_fermi_level_at_valence_band_top_eV": {"+1": 0.78, "0": 1.08}, "formation_energy_with_fermi_level_in_mid_gap_eV": 0.93, "growth_for_these_energies": {"favours_the_defect": "most", "chemical_potentials_from_elements_at_0_K_eV": {"Dy": -4.52, "Hg": 0.0}, "in_equilibrium_with": ["the phases into which the crystal would decompose, in its place", "elemental As", "elemental Hg", "solid InAs from the Materials Project", "solid HgIn₃AsSe₄ (structure by analogy)", "solid Dy₂Se₃ from the Materials Project"]}}, "ground_state": {"method": "r²SCAN+rVV10", "program": "our DFT code", "energy_above_hull_meV_per_atom": 10, "magnetic_order": "none"}, "notes_on_the_results": {"notes": ["Aligned by the mean electrostatic potential, HSE06's valence-band top lies 0.15 eV below r²SCAN+rVV10's, and its conduction-band bottom 0.14 eV above r²SCAN+rVV10's, whose gap is 0.01 eV with the supercell's settings. Since its bands meet or nearly do, r²SCAN+rVV10's edges needn't be the same states as HSE06's, so whatever rests on them is rough. Spin–orbit coupling is left out, and may narrow that gap by up to a few tenths of an eV. Unless it is said below, a deep level stays put while those edges move, so its depth changes by that edge's shift.", "The level (+1/0) is shallow: no deeper state of its electron was found by a search that began in PBEsol, and a hydrogen-like model with a calculated band mass of 0.049 free-electron masses binds it by under 0.01 eV.", "At a charge of +1, it has 3 Se at 2.73 Å and 1 As at 2.76 Å, where Hg had 1 As at 2.56 Å and 3 Se at 2.72 Å, and lies 0.3 Å off the site.", "These energies put the crystal 10 meV per atom above its competing phases of other formulas, which is within the functional's error, so it is taken as level with them, which narrows the chemical potentials' range or fixes them.", "With the Fermi level at the valence-band top, the formation energy is 3.38 eV at a charge of −1. By these runs that charge is never stable, and in a larger cell the defect may not keep it.", "With so narrow a gap in r²SCAN the bands are far from parabolic, so the band mass is rough, and so is a shallow level's depth. Only the nearest neighbours are listed, so longer bonds may be left out.", "The remaining notes are on the crystal's structure and ground state.", "The ground state's bands, in r²SCAN+rVV10, touch or overlap only slightly, and that functional can close a real gap."]}, "run_times": {"this_property": ["Our DFT code, r²SCAN single point, 2 runs (10 atoms): 14 s (49 k-points) and 35 s (361 k-points) on 4 vCPUs (AMD EPYC).", "Our DFT code, r²SCAN single point with band energies, 2 runs (10 atoms, 196 k-points): 16 s (bands at 88 k-points) and 42 s (bands at 280 k-points) on 16 vCPUs (AMD EPYC).", "Our DFT code, r²SCAN single point with band energies (10 atoms, 196 k-points, bands at 3 k-points): 23 s on 4 vCPUs (AMD EPYC).", "Our DFT code, HSE06 single point (10 atoms, 64 k-points): 71 s on 16 vCPUs (AMD EPYC).", "Our DFT code, HSE06 single point with band energies, 2 runs (10 atoms, 64 k-points, bands at 3 k-points): 86 s to 1.9 min each on 16 vCPUs (AMD EPYC).", "Our DFT code, r²SCAN single point with band energies (10 atoms, 100 k-points, bands at 4 k-points): 10 s on 4 vCPUs (AMD EPYC).", "Our DFT code, r²SCAN DFPT permittivity and Born charges with their ground state (10 atoms, 25 k-points): 10 min on 4 vCPUs (Intel Xeon Platinum 8488C).", "Our DFT code, r²SCAN DFPT Γ-point phonons with their ground state (10 atoms, 25 k-points): 34 min on 4 vCPUs (AMD EPYC).", "pydefect, finite-size charge corrections, 11 runs: 2 to 4 s each on 4 vCPUs, summing to 32 s.", "Its runs, timed or not, include those on the perfect crystal, and any on an element, but not those behind its hull of competing phases."]}}